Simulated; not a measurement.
{"formula": "Rb2CeNdSe4", "space_group": "P2/m", "property": "Bader charges", "method": {"name": "r²SCAN+rVV10, with Bader's analysis of the density", "program": "our DFT code", "known_error": "In our tests on ten compounds of lanthanides with 4f in the core, our DFT code's charge on the lanthanide was 0.03 to 0.08 e higher than VASP's, and no other element's differed by more."}, "notes": ["A Bader charge is not an oxidation state: in a salt it's usually smaller, and in an alloy it also counts how the atoms share the space.", "Our own script averages the atoms' charges, and gives any maximum of the density on a bond between two like atoms of a non-metal or metalloid to those atoms.", "The remaining notes are on the crystal's structure and ground state.", "Nd is calculated as trivalent, with its 4f electrons held in the core, so their moment and levels are left out. Its PAW file is pslibrary's, regenerated with an added f projector that was set by agreement with VASP.", "r²SCAN leaves the 4f electron of trivalent Ce at the Fermi level, which can make an insulator a metal. A partly filled 4f shell has several states in r²SCAN, and a calculation can end in one that is up to 0.1 eV per atom above the lowest.", "r²SCAN+rVV10 can choose the wrong magnetic order, or give one to a crystal that really has none."], "caution": "The crystal's structure or ground state is in some doubt; see the notes after the results.", "structure": {"cell": {"a": 7.559, "b": 4.364, "c": 8.286, "beta": 107.69}, "sites": [["Rb", "1a", 0, 0, 0], ["Rb", "1e", 0.5, 0.5, 0], ["Ce", "1f", 0, 0.5, 0.5], ["Nd", "1g", 0.5, 0, 0.5], ["Se", "2m", 0.236, 0, 0.7033], ["Se", "2n", 0.2669, 0.5, 0.2966]], "relaxed_in": "r²SCAN+rVV10", "starting_structure": "a calculated one from the Alexandria database"}, "values": {"mean_charges_e": {"Rb": 0.79, "Ce": 1.82, "Nd": 1.89, "Se": -1.32}, "mean_basin_volumes_Å3": {"Rb": 28.8, "Ce": 21.6, "Nd": 20.3, "Se": 40.2}}, "ground_state": {"method": "r²SCAN+rVV10", "program": "our DFT code", "energy_above_hull_meV_per_atom": 0, "magnetic_order_without_the_4f_moments_of_Nd": "antiferromagnetic", "kind_of_order_is_decided_in_this_method": false}, "notes_on_the_results": {"notes": ["The remaining notes are on the crystal's structure and ground state.", "The magnetic order is undecided, since the lowest states are too close to rank with confidence.", "The gap depends on the order: in r²SCAN+rVV10 and on the same k-points, another state, with a net moment of 1.0 μB per formula unit, has a gap that is 0.06 eV narrower.", "Beside the open 4f shell of trivalent Ce, the gap in r²SCAN+rVV10 usually opens at the 4f levels, and one of this size was typically a third of HSE06's in our tests."]}, "run_times": {"this_property": ["Our DFT code, r²SCAN+rVV10 single point with Bader charges (16 atoms, 80 k-points, spin-polarised): 28 s on 16 vCPUs (AMD EPYC)."]}}